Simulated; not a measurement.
{"material": "amorphous Sb₁₀Te₈₃Se₇", "family": "selector and phase-change alloys", "design": {"base": "Te", "second": "Se", "second_percent": 7, "third": "Sb", "third_percent": 10, "fourth": null, "fourth_percent": 0}, "nominal_atomic_percent": {"Sb": 10.0, "Se": 7.0, "Te": 83.0}, "method": "One cell of this glass. A learned potential (a NEP) made a melt of about 100 atoms at 1400 K. The DFT code then cooled it on r²SCAN+rVV10's own forces, from 1200 to 300 K at 14 K/ps under 0.3 GPa, at Γ, with large-core PAW datasets, a cutoff of 300 eV, a smearing of 0.15 eV, steps of 10 fs and a loose convergence of the electrons. It then relaxed the atoms and the volume at 0 K, with its usual datasets. One cell's values scatter about the glass's. The load was chosen to bring six trial glasses near their measured densities when a learned potential cooled them. So fast a quench leaves more disorder than a real glass has, and the composition may really crystallise or unmix. The DFT code calculated the cells in r²SCAN+rVV10 at Γ, without spin. A cell counts as relaxed if no force is over 0.15 eV/Å. A learned potential proposes how the ions follow a strain or a field, and directions in which it slides are pinned. That can leave one cell's modulus a fifth too high. The moduli are Voigt's averages, an upper bound. Neighbours are counted within 0.4 Å of the sum of their covalent radii but not across four-membered rings, and their means are over the atoms. The mean bond length averages each kind of bond's median. The formation energy is from the elements' crystals, in the same build and at the same cutoff but on their own k-meshes, with no correction. The electrons' responses are plain r²SCAN's. ε∞ and the Born charges are by perturbation theory, on a shifted 2×2×2 mesh. The spectrum is the DFT code's, of independent electrons on a 2×2×2 mesh, with the empty bands raised by HSE06's shift. Tauc's line is fitted where α is 100,000 to 400,000 per cm. The index is at 1550 nm, from that spectrum alone. The index leaves out the defects' absorption, below the Tauc gap or under 0.25 eV in r²SCAN. A nearly gapless cell's index can be a fifth from the others'. In plain r²SCAN this cell's gap is 0.56 eV at Γ, but 0.40 eV on the spectrum's mesh, so a gap at Γ overstates its band gap.", "check_against_measurements": "None of these values has been checked against measurements.", "atoms_in_the_cell": {"Sb": 10, "Se": 7, "Te": 83}, "density_g_per_cm3": 5.575, "youngs_modulus_gpa": null, "mean_coordination": 2.22, "mean_bond_length_angstrom": 2.797, "formation_energy_ev_per_atom": 0.079, "static_dielectric_constant": 29.827, "refractive_index": 4.491, "tauc_gap_ev": 0.728, "bulk_modulus_gpa": null, "shear_modulus_gpa": null, "electronic_dielectric_constant": 16.895, "hse06_gap_between_levels_at_gamma_ev": 0.851, "failures": [], "structure_relaxed_by_dft": {"cubic_cell_side_angstrom": 15.442, "positions_angstrom": {"Sb": [[13.362, 0.333, 12.668], [1.638, 8.697, 13.2], [2.223, 9.049, 4.831], [14.799, 14.152, 9.042], [9.489, 12.486, 2.423], [6.951, 1.107, 14.175], [12.718, 2.397, 8.157], [5.324, 14.414, 4.307], [7.088, 11.358, 11.712], [7.234, 7.131, 13.6]], "Se": [[13.385, 13.407, 13.608], [0.869, 4.198, 6.728], [2.971, 2.17, 0.194], [5.944, 3.358, 13.488], [3.105, 6.815, 3.998], [8.968, 6.901, 10.326], [12.702, 15.237, 10.199]], "Te": [[9.574, 12.704, 11.151], [11.644, 3.592, 12.027], [0.697, 9.77, 10.072], [8.652, 13.048, 8.43], [7.135, 9.542, 5.32], [3.442, 6.574, 13.788], [10.649, 1.051, 6.899], [10.876, 11.787, 7.421], [7.859, 3.016, 10.236], [14.866, 7.752, 14.829], [11.82, 0.63, 2.572], [3.29, 5.403, 9.665], [3.183, 11.915, 10.453], [0.484, 14.795, 3.479], [0.989, 13.943, 0.949], [0.491, 6.532, 7.618], [12.382, 14.706, 5.56], [3.591, 2.33, 4.148], [4.404, 14.177, 13.864], [14.694, 0.392, 6.629], [9.27, 14.704, 4.252], [7.45, 13.033, 5.577], [5.874, 0.51, 8.264], [2.573, 3.501, 11.574], [3.818, 15.215, 6.617], [5.781, 10.323, 3.018], [1.374, 12.255, 6.666], [6.564, 6.895, 5.946], [6.887, 2.974, 7.227], [12.444, 10.395, 12.239], [7.014, 9.222, 15.439], [6.37, 2.255, 4.563], [11.646, 13.71, 1.107], [12.281, 10.824, 4.257], [9.624, 10.75, 14.95], [9.04, 5.69, 6.128], [13.132, 7.876, 11.43], [3.976, 11.369, 7.609], [13.867, 4.7, 10.656], [8.84, 0.338, 10.834], [0.818, 0.378, 12.431], [9.13, 8.65, 12.242], [5.437, 13.567, 10.798], [7.237, 1.818, 1.43], [2.901, 10.438, 14.949], [14.893, 7.959, 5.344], [0.185, 2.212, 3.161], [2.111, 12.672, 13.324], [6.736, 10.221, 9.023], [3.779, 11.934, 4.097], [14.787, 11.88, 11.793], [12.803, 4.673, 6.307], [8.348, 13.051, 14.1], [11.148, 8.32, 4.7], [3.282, 8.621, 7.406], [9.703, 1.248, 13.372], [14.766, 6.112, 3.241], [12.075, 3.82, 3.82], [6.444, 4.517, 1.155], [5.287, 2.124, 11.258], [9.078, 5.431, 15.059], [6.444, 6.106, 10.16], [10.601, 4.02, 9.351], [12.909, 3.797, 14.963], [12.514, 8.002, 8.673], [10.841, 7.302, 0.619], [0.313, 2.574, 0.455], [10.738, 2.606, 0.762], [10.07, 9.272, 8.567], [13.705, 10.132, 0.203], [0.325, 4.957, 12.632], [9.306, 8.418, 2.663], [4.52, 7.647, 0.653], [5.199, 8.557, 10.71], [14.882, 10.399, 7.682], [14.623, 10.564, 2.798], [3.436, 4.024, 7.237], [1.149, 0.778, 9.759], [3.617, 3.97, 1.803], [3.763, 13.63, 1.148], [7.291, 13.862, 1.189], [1.526, 7.242, 1.937], [9.321, 4.3, 3.7]]}}, "notes_on_the_results": {"why_null": "Values of youngs_modulus_gpa, bulk_modulus_gpa and shear_modulus_gpa that aren't known to be sound are left out."}, "run_times": ["melt and quench on a learned NEP in LAMMPS, and an anneal on PET-MAD-S 1.6, of which only 4 hot melts are used here, 6 runs (100 atoms): 753 to 1,094 s each on 4 vCPUs (AMD EPYC).", "r²SCAN+rVV10 dynamics in the DFT code, for one of a quench's four stages, 16 runs (100 atoms): 175 to 256 s each on one H100.", "r²SCAN+rVV10 relaxation, 4 runs (100 atoms): 135 to 487 s each on 8 vCPUs (Intel Xeon).", "r²SCAN optical spectrum and HSE06 levels in the DFT code, 4 runs (100 atoms): 190 to 348 s each on 16 vCPUs (AMD EPYC, Intel Xeon).", "r²SCAN+rVV10 elastic constants in the DFT code, with the ions' moves proposed by the learned potential PET-MAD-S 1.6, 4 runs (100 atoms): 250 to 598 s each on 16 vCPUs (AMD EPYC, Intel Xeon).", "r²SCAN response to a field in the DFT code, 2 runs (100 atoms): 40 to 43 s each on one H100.", "r²SCAN+rVV10 force constants in the DFT code, along moves proposed by the learned potential PET-MAD-S 1.6, 2 runs (100 atoms): 138 to 175 s each on 16 vCPUs (AMD EPYC)."]}